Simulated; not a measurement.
{"material": "amorphous Al₃₈Hf₃₆La₂₆ oxide", "nominal_atomic_percent": {"Al": 14.18, "Hf": 13.43, "La": 9.7, "O": 62.69}, "how_its_cells_were_made": "The learned potential PET-MAD-S 1.6 cooled 6 melts of about 100 atoms (starting temperature 4300 to 4500 K) at 94 to 99 K/ps, with its pressure corrected to DFT's, to 45% of their starting temperature, and then to 300 K in a few ps. VASP, in r²SCAN+rVV10 without spin, then relaxed each glass's atoms and volume at 0 K. Springs kept the hot anions from pairing. So fast a quench leaves more disorder than a real glass has, and the composition may really crystallise or unmix.", "cell": "Number 5 of 6. One cell's values scatter about the glass's.", "atoms_in_the_cell": {"Al": 14, "Hf": 13, "La": 10, "O": 62}, "structure": {"method": "A learned potential's quench, last relaxed in r²SCAN+rVV10 by our DFT code.", "cubic_cell_side_angstrom": 10.94, "positions_angstrom": {"Al": [[6.37, 0.13, 0.7], [3.31, 4.57, 5.94], [8.78, 6.62, 10.27], [0.89, 7.63, 2.07], [5.58, 2.6, 9.84], [1.19, 0.06, 2.28], [6.19, 5.41, 10.52], [4.88, 9.43, 2.34], [2.95, 8.72, 0.03], [2.59, 8.74, 3.83], [2.89, 1.01, 10.9], [1.44, 0.51, 8.19], [6.15, 7.8, 0.68], [10.61, 1.0, 10.58]], "Hf": [[10.41, 9.68, 4.98], [8.55, 3.54, 9.9], [9.59, 9.58, 8.09], [1.1, 2.17, 4.87], [0.07, 3.66, 7.3], [3.03, 4.02, 9.53], [2.67, 3.21, 1.91], [4.05, 1.49, 6.56], [10.69, 4.3, 1.4], [2.54, 8.94, 7.21], [4.29, 6.75, 8.39], [5.81, 4.13, 7.42], [8.51, 4.09, 4.49]], "La": [[0.85, 6.57, 9.31], [6.38, 9.43, 5.25], [8.12, 1.57, 6.7], [4.93, 6.31, 3.38], [8.28, 6.58, 6.88], [8.52, 7.38, 3.02], [5.47, 9.89, 8.91], [9.13, 1.06, 2.8], [6.24, 2.95, 2.42], [0.83, 6.45, 5.22]], "O": [[3.8, 2.59, 0.03], [6.93, 4.86, 3.55], [0.84, 9.78, 8.1], [4.68, 3.39, 5.86], [3.43, 10.38, 10.66], [3.11, 0.02, 7.65], [1.37, 7.95, 0.38], [1.69, 9.06, 5.31], [1.02, 3.26, 3.05], [3.19, 8.39, 9.2], [4.27, 8.27, 1.13], [4.29, 9.02, 3.98], [1.17, 1.77, 6.99], [5.16, 4.44, 9.5], [7.59, 4.12, 6.36], [10.06, 8.26, 6.32], [10.77, 6.16, 2.01], [5.94, 6.06, 7.34], [9.52, 7.7, 9.1], [5.78, 5.99, 1.16], [2.1, 9.57, 2.39], [7.62, 1.16, 1.29], [6.36, 8.39, 2.51], [1.99, 7.05, 7.31], [9.68, 0.13, 9.39], [4.26, 2.47, 8.38], [7.62, 2.13, 4.33], [1.22, 4.11, 8.83], [0.43, 0.45, 3.88], [7.99, 7.29, 0.68], [8.61, 9.95, 4.15], [9.5, 2.85, 8.29], [1.67, 4.2, 0.56], [9.46, 5.83, 4.72], [6.94, 2.78, 8.6], [7.13, 7.41, 5.02], [7.62, 9.52, 7.57], [1.39, 1.18, 9.86], [10.79, 0.19, 1.18], [2.95, 1.51, 4.87], [9.85, 10.93, 6.49], [1.63, 4.05, 5.75], [5.28, 0.15, 2.1], [6.8, 3.54, 0.12], [5.69, 7.16, 9.83], [10.49, 5.54, 7.27], [2.16, 7.14, 3.21], [2.32, 1.24, 1.63], [6.49, 9.47, 0.02], [10.72, 8.42, 3.32], [7.71, 5.44, 9.45], [9.98, 2.61, 0.12], [3.46, 6.02, 5.1], [5.78, 0.92, 10.19], [9.24, 3.59, 2.6], [5.75, 0.58, 6.53], [4.53, 8.49, 7.07], [10.11, 2.87, 5.47], [9.85, 5.18, 10.61], [4.18, 4.0, 2.79], [3.64, 4.88, 7.63], [3.06, 5.92, 9.89]]}}, "density": {"method": "The volume that VASP's r²SCAN+rVV10 gave after the learned potential's quench.", "known_error": "It was 4% from the measured density (root mean square) in 45 oxide glasses and dense films.", "g_per_cm3": 6.44}, "thermal_conductivity": {"method": "Calculated by the harmonic theory of Allen and Feldman, in r²SCAN+rVV10 without spin, by our plane-wave PAW DFT code. That relaxed the cell's atoms again at its volume, to 0.003 eV/Å, and found its force constants by perturbation theory, at 500 eV and Γ. They were interpolated to 4×4×4 wavevectors, with the long-ranged forces of the Born charges. A mode's diffusivity sums its couplings to the others by the heat flux, and we gave that sum's delta function a Gaussian's standard deviation of 1.2 meV, which is four spacings of the lower half of the modes. The modes have Bose–Einstein statistics, and the structure is frozen at every temperature. Anharmonicity, the long free paths of sound waves, any electrons' heat and a film's interfaces are left out.", "known_error": "It usually reads low, and it failed its check on films. For about 55 bulk oxide glasses at room temperature, it gave a median 0.8 of the measured value, and 0.65 to 1.1 for eight in ten. About a quarter of those were measured as diffusivities, which we multiplied by our own heat capacities. For 19 oxide and nitride films the median was 0.8 too, but that range was 0.5 to 1.6, and it predicted the changes between one laboratory's films no better than assuming none. In–Zn and In–Ga–Zn oxides read 0.45 to 0.75, and no oxide of Hf or Zr could be checked. Other temperatures are nearly unchecked, and the cold values can be much lower still, as Si₃N₄'s was at 100 K.", "at_300_k_w_per_m_k": 0.754, "along_x_y_and_z_at_300_k_w_per_m_k": [0.743, 0.788, 0.731], "by_temperature_w_per_m_k": {"100 K": 0.365, "150 K": 0.511, "200 K": 0.62, "250 K": 0.698, "300 K": 0.754, "400 K": 0.824, "500 K": 0.864, "600 K": 0.887}}, "dielectric_response": {"method": "Perturbation theory in r²SCAN+rVV10 by our DFT code, on a shifted 2×2×2 mesh, with the ions' part from the harmonic modes at Γ. One soft mode can dominate that part in a cell.", "known_error": "These weren't themselves checked against measurements. In 356 oxide cells both constants were a median 2% above those of a method in VASP, whose static constant erred by about 25% against measured oxides. That one was 1.6 to 1.8 times too high for five of nine films with much La or Zr, and only 0.4 to 0.6 of the four highest measured constants, those of Nb₂O₅, SrTa₂O₆, LaLuO₃ and a bismuth borate.", "electronic_dielectric_constant": 3.73, "static_dielectric_constant": 19.1, "mean_born_charges_e": {"Al": 2.86, "Hf": 4.64, "La": 4.1, "O": -2.28}}, "run_times": ["r²SCAN+rVV10 relaxation, perturbation theory with a field and Allen–Feldman sums in our DFT code (99 atoms): 649 s on 16 vCPUs (AMD EPYC)."]}